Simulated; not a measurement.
{"title": "HCl breaking its H–Cl bond, on bare RuAl(110)", "sort": "an etchant's dissociation", "process": "chemical etching, by neutral molecules or atoms in a vacuum, with no ions, light or solvent", "equation": "the surface + HCl(g) → Cl (on 2 Ru) + H (on 2 Ru)", "notation": "A star marks an atom that is bound to the rest of the solid, a dot a dangling bond, and (g) one molecule or atom in the gas.", "surface": "bare RuAl(110).", "molecules": ["HCl, hydrogen chloride"], "series": [{"series": "A molecule breaks one of its bonds on a bare surface (the surface: bare RuAl(110))", "what_changes": "the etchant", "here": "HCl"}, {"series": "A molecule breaks one of its bonds on a bare surface (the etchant: HCl)", "what_changes": "the surface and its site", "here": "bare RuAl(110)"}], "method": {"slab": "The slab was cut from the bulk crystal, with 4 atomic layers. The lowest 2 are held at the bulk's places. For this record DFT relaxed all but the 32 held atoms of the slab's 64 (Al₃₂Ru₃₂), in a periodic cell of 11.91 by 10.31 Å at 125° (1.00 nm²) that is 22.5 Å high.", "dft": "Plane-wave PAW DFT, with a cutoff of 510 eV (around which the plane waves fade out), a 3×3 mesh of k-points centred on Γ, Gaussian smearing of 0.2 eV and a dipole correction. Each gas is one molecule in a box, at the same cutoff. Structures were converged on r²SCAN+rVV10's own forces, to 0.03 eV/Å unless a doubt says otherwise, by our optimiser, in which a learned potential only chooses the next point. Each energy is then a single point with a search for lower electronic states, magnetic ones included. The values in rev-vdW-DF2 and RPBE are such single points on r²SCAN+rVV10's structures, and not those methods' own minima or saddles. RPBE has no dispersion term, so can put a state that dispersion binds, as it does a large adsorbed molecule, far too high.", "search": "Paths were searched with the potential PET-MAD (PET-MAD-S 1.6, learned from r²SCAN without spin), with D3(BJ) added. From 4 choices of reacting atoms it relaxed 80 poses with the bonds half made, tried to climb from 16 of them to saddles, and drove the bonds from 10 other starts, and found 10 paths, repeats included. The choices were of these sorts: with Cl drawn to Ru and H to Ru; with Cl drawn to Ru and H to Al; with Cl drawn to Al and H to Ru; with Cl drawn to Al and H to Al. One of the lowest paths was then tried in DFT. A lower path, or another reaction altogether, may exist. Any barrier between the gas and the path's start wasn't searched for in DFT. Beside those counts, a second search from 33 new starts, with another learned potential, offered DFT no further path. The lowest product was sought from poses of the whole gas, and then by 404 relaxations in another learned potential, with the fragments set down at random sites or as in like cases' products. DFT relaxed 4 of the forms that those searches gave. The times that are listed leave out those searches' runs on the potentials.", "zero_point_terms": "They are harmonic, from the vibrations of 4 atoms at and around the reacting bonds, with all the others held."}, "known_errors": ["This sort of step hasn't been checked against measurements. Where 17 saddles from the same search were set against experiments, mostly for small molecules on silicon and metals, r²SCAN+rVV10's energy from the gas was off by 0.38 eV on average (70% of their mean size), and too low in 16. In a related check of 14 measured bonds of H, O, Cl and I atoms to metals, r²SCAN+rVV10 overbound by a mean 12% (28% in the four with a halogen), where RPBE erred by 5%.", "In a random 44 steps with a whole barrier, a harder search from another seed moved that by a mean 0.04 eV (3%), and lowered no highest saddle by over 0.05 eV, but in two it found only a barrier 0.3 or 0.5 eV (5 or 48%) higher. Of eight with a partial or stray path, it lowered one by 1.05 eV (75% of those barriers' mean). Of 11 with no barrier, it gave a saddle in one. ", "Energies are electronic ones, extrapolated to no smearing, with no zero-point, thermal or entropy terms and no spin–orbit coupling. They hold for this slab and coverage, and the slab's size wasn't varied for this case."], "doubts": ["Some of these results are doubtful; see the notes after them."], "reacting_bonds": {"mechanism_searched": "One H–Cl bond parts. The halves were drawn towards open atoms of the surface, but are free to end anywhere, or to part further.", "site_and_mechanism": "with Cl drawn to Al and H to Ru", "bonds_to_break": ["Cl65–H66"], "pairs_that_the_search_drew_together": ["Al57–Cl65", "Ru49–H66"]}, "outcome": "No barrier was found along this path. DFT followed it downhill to the reacted state. It starts 0.17 eV below the reactants apart, with the gas's nearest atom 3.2 Å from one of the surface's. The gas can also stay whole, as the adsorbed complex, and the barrier from that is unknown. The lowest product found is Cl (on 1 Al and 2 Ru) + H (on 1 Al and 2 Ru).", "values": [{"quantity": "barrier from the path's start to its end", "definition": "No saddle was found, in r²SCAN+rVV10. The other methods didn't test that.", "eV": {"r²SCAN+rVV10": 0.0}}, {"quantity": "adsorption energy", "definition": "The energy of the adsorbed complex less that of the reactants apart. It's negative where the gas binds, before it reacts. Only places near the reacting sites were searched.", "eV": {"r²SCAN+rVV10": -0.49, "rev-vdW-DF2": -0.41, "RPBE": 0.01}, "agreement": "The slab's 2 methods with dispersion agree on the sign, and span 0.08 eV, or 16% of r²SCAN+rVV10's value.", "zero_point_term_to_add_eV": {"r²SCAN+rVV10": 0.04}}, {"quantity": "reaction energy", "definition": "The energy of the path's end less that of the reactants apart. It's negative where the step releases energy. The product is the minimum in which this path ends, and may not be the lowest.", "eV": {"r²SCAN+rVV10": -2.31, "rev-vdW-DF2": -2.09, "RPBE": -1.53}, "agreement": "The slab's 2 methods with dispersion agree on the sign, and span 0.22 eV, or 10% of r²SCAN+rVV10's value. RPBE, without dispersion, has the same sign as r²SCAN+rVV10.", "zero_point_term_to_add_eV": {"r²SCAN+rVV10": -0.01}}, {"quantity": "reaction energy to the lowest product found", "definition": "The energy of the same bond's splitting, to the lowest product of a separate search over sites and conformers, which a learned potential proposed and DFT relaxed. No path to that product was calculated. This case's series take this value. In it Cl65 is bonded to Al57, Ru54 and Ru52; H66 is bonded to Ru49, Ru51 and Al57.", "eV": {"r²SCAN+rVV10": -2.39, "rev-vdW-DF2": -2.13, "RPBE": -1.51}, "agreement": "The slab's 2 methods with dispersion agree on the sign, and span 0.26 eV, or 11% of r²SCAN+rVV10's value. RPBE, without dispersion, has the same sign as r²SCAN+rVV10."}], "notes": ["In rev-vdW-DF2 the atoms' moments differ much from r²SCAN+rVV10's in the surface before the step, the path's end and the adsorbed complex.", "In RPBE the atoms' moments differ much from r²SCAN+rVV10's in the surface before the step, the path's end and the adsorbed complex."], "states": {"about": "All of these are r²SCAN+rVV10's, unless a key names another method. An atom's number is its place in the cell, and a bonded neighbour is any atom within about 1.3 times the sum of the covalent radii, which at a saddle can be a mere contact. Energies count from the surface before the step, with any arriving gas far away. Stiff vibrations are the harmonic ones above 1300 cm⁻¹, of the atoms around the reacting bonds alone. Atoms' moments are Hirshfeld's. Where a molecule has no bound empty level, its LUMO is a state of its box. A d band's centre is taken from 10 eV below the Fermi level to 5 eV above. The dipole is the whole cell's, and is positive where its positive end is on top.", "in_order": [{"state": "the surface before the step", "is": "a minimum", "bonded_neighbours_Å": {"Ru49": "Al41 2.57, Al47 2.57, Al63 2.58, Al62 2.58, Al64 2.58, Al57 2.58, Ru36 2.97, Ru33 2.97, Ru51 2.97, Ru55 2.98", "Al57": "Ru38 2.57, Ru36 2.57, Ru54 2.58, Ru52 2.58, Ru51 2.58, Ru49 2.58, Al44 2.96, Al41 2.97, Al59 2.98, Al63 2.98"}, "bader_charges_e": {"Ru49": -1.83, "Al57": 1.72}, "moments_muB": {"cell": 0.06, "Ru49": -0.29, "Al57": 0.01}, "work_function_eV": 4.83, "d_band_centres_from_the_fermi_level_eV": {"Ru49": -1.2}, "cell's_moment_by_method_muB": {"r²SCAN+rVV10": 0.1, "rev-vdW-DF2": 0.0, "RPBE": 0.0}, "dipole_e_Å": 0.0}, {"state": "the arriving gas", "is": "a molecule of HCl", "lengths_Å": {"Cl65–H66": 1.28}, "stiff_vibrations_per_cm": [2972], "bonded_neighbours_Å": {"Cl65": "H66 1.28", "H66": "Cl65 1.28"}, "bader_charges_e": {"Cl65": -0.29, "H66": 0.29}, "homo_lumo_gap_eV": {"r²SCAN+rVV10": 7.77}}, {"state": "the adsorbed complex", "is": "a minimum off the path, the lowest that was found with the gas whole, which may lie at another site", "energy_eV": -0.49, "lengths_Å": {"Cl65–H66": 1.29, "Cl65–Ru49": 2.55, "Cl65–Al62": 3.7}, "stiff_vibrations_per_cm": [2822], "bonded_neighbours_Å": {"Ru49": "Cl65 2.55, Al57 2.58, Al63 2.58, Al64 2.58, Al62 2.58, Al47 2.64, Al41 2.64, Ru55 3.01, Ru51 3.02, Ru33 3.04, Ru36 3.04", "Al62": "Ru39 2.55, Ru33 2.55, Ru54 2.58, Ru56 2.58, Ru49 2.58, Ru55 2.59, Al47 2.94, Al46 2.96, Al60 2.97, Al64 3.00", "Cl65": "H66 1.29, Ru49 2.55", "H66": "Cl65 1.29"}, "bader_charges_e": {"Ru49": -1.68, "Al62": 1.74, "Cl65": -0.29, "H66": 0.31, "sum over the atoms from the gas": 0.02}, "moments_muB": {"cell": 0.1, "Ru49": -0.17, "Al62": 0.01, "Cl65": 0.0, "H66": 0.0}, "work_function_eV": 4.36, "dipole_e_Å": 0.26, "other_bonds_since_the_reactants": "Ru49–Cl65 formed"}, {"state": "the path's start", "is": "no minimum, but the point from which DFT's free relaxation began, as the potential's search placed it", "energy_eV": -0.17, "lengths_Å": {"Cl65–H66": 1.29, "Al57–Cl65": 4.15, "Ru49–H66": 3.18}}, {"state": "the path's end", "is": "a minimum", "energy_eV": -2.31, "lengths_Å": {"Cl65–H66": 3.19, "Al57–Cl65": 4.26, "Ru49–H66": 1.77}, "bonded_neighbours_Å": {"Ru49": "H66 1.77, Cl65 2.43, Al57 2.60, Al64 2.60, Al63 2.62, Al62 2.62, Al47 2.66, Al41 2.72, Ru55 2.91, Ru51 3.00, Ru36 3.09, Ru33 3.09", "Al57": "Ru36 2.55, Ru38 2.56, Ru54 2.57, Ru52 2.57, Ru51 2.58, Ru49 2.60, Al41 2.94, Al44 2.96, Al63 2.97, Al59 2.99", "Cl65": "Ru55 2.40, Ru49 2.43", "H66": "Ru49 1.77, Ru51 1.81"}, "bader_charges_e": {"Ru49": -1.34, "Al57": 1.81, "Cl65": -0.53, "H66": -0.3, "sum over the atoms from the gas": -0.82}, "moments_muB": {"cell": 1.14, "Ru49": -0.04, "Al57": 0.01, "Cl65": -0.01, "H66": 0.0}, "work_function_eV": 4.97, "dipole_e_Å": -0.08, "other_bonds_since_the_reactants": "Ru49–Cl65, Ru51–H66 and Ru55–Cl65 formed"}]}, "structures": {"about": "Positions in Å of the reacting groups and the atoms that hold them, with the vacuum along +z. The minima and saddles are r²SCAN+rVV10's. The slab is periodic in its plane, so two bonded atoms may be printed a cell apart.", "the path's start": "Ru49 2.97 4.21 12.29; Ru51 5.95 4.21 12.30; Ru55 0.00 4.21 12.30; Al57 4.46 6.32 12.29; Cl65 3.43 5.64 16.25; H66 3.59 4.71 15.37", "the path's end": "Ru49 2.94 4.21 12.46; Ru51 5.95 4.21 12.34; Ru55 0.04 4.21 12.40; Al57 4.45 6.32 12.27; Cl65 1.43 4.17 14.37; H66 4.46 4.16 13.37"}, "notes_on_the_results": {"doubts": ["In r²SCAN+rVV10 this slab is slightly lower with weak magnetic moments, which may be an artefact of the functional.", "DFT gives the path's end an imaginary vibration, of 221i cm⁻¹, so it may be no true minimum."]}, "run_times": ["search for the step's paths with the learned potential PET-MAD and D3(BJ) (66 atoms): 466 s on 16 vCPUs (AMD EPYC).", "starts for a second search with the learned potential PET-MAD and D3(BJ) (66 atoms): 178 s on 8 vCPUs (AMD EPYC).", "searches for saddles and their ends with a learned potential, and not DFT (66 atoms): 50 s on one shared H100.", "r²SCAN+rVV10 relaxation, with the learned potential PET-MAD choosing the steps, 6 runs (64 to 66 atoms): 86 to 4,809 s each on 16 vCPUs (AMD EPYC, AMD EPYC 9755, Intel Xeon, Intel Xeon 6975P-C, Intel Xeon Platinum 8488C).", "r²SCAN+rVV10 single point, with a search for lower electronic states, 8 runs (64 to 66 atoms): 705 to 2,149 s each on 16 vCPUs (AMD EPYC, AMD EPYC 9755, Intel Xeon, Intel Xeon 6975P-C).", "r²SCAN+rVV10 relaxation of a molecule in the DFT code, with the learned potential PET-MAD choosing the steps (2 atoms): 11 s on 8 vCPUs (AMD EPYC).", "r²SCAN+rVV10 single point of a molecule in the DFT code, with a search for lower electronic states (2 atoms): 14 s on 8 vCPUs (AMD EPYC).", "r²SCAN+rVV10 search for saddles and their ends in the DFT code, with the learned potential PET-MAD choosing the steps (66 atoms): 2,968 s on 16 vCPUs (Intel Xeon).", "rev-vdW-DF2 single point, with a search for lower electronic states, 2 runs (64 to 66 atoms): 152 to 324 s each on 16 vCPUs (AMD EPYC 9755, Intel Xeon).", "RPBE single point, with a search for lower electronic states, 2 runs (64 to 66 atoms): 206 to 233 s each on 16 vCPUs (Intel Xeon, Intel Xeon 6975P-C).", "rev-vdW-DF2 single point of a molecule in the DFT code, with a search for lower electronic states (2 atoms): 8 s on 8 vCPUs (AMD EPYC).", "RPBE single point of a molecule in the DFT code, with a search for lower electronic states (2 atoms): 5 s on 8 vCPUs (AMD EPYC).", "rev-vdW-DF2 single points on 2 structures in the DFT code, with a search for lower electronic states (66 atoms): 285 s on 16 vCPUs (AMD EPYC).", "RPBE single points on 2 structures in the DFT code, with a search for lower electronic states (66 atoms): 496 s on 16 vCPUs (Intel Xeon).", "r²SCAN+rVV10 force constants by finite differences in the DFT code, 3 runs (64 to 66 atoms): 242 to 1,957 s each on 16 vCPUs (AMD EPYC, Intel Xeon).", "r²SCAN+rVV10 force constants by finite differences in the DFT code (2 atoms): 21 s on 8 vCPUs (AMD EPYC)."]}